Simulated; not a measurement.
{"formula": "La2NiO4", "space_group": "I4/mmm", "property": "band gap", "method": {"name": "HSE06, without phonons or spin–orbit coupling", "program": "dft", "known_error": "In our tests on 44 magnetic insulators of 3d metals, HSE06 missed the measured gap, mostly an edge of absorption, by 0.7 eV on average, and was usually too wide."}, "notes": ["Whether the gap is direct is judged in the zone of the magnetic cell, which is twice as large as the crystal's primitive cell and folds its bands.", "Excitations within a partly filled d shell can absorb light far below this gap.", "The remaining notes are on the crystal's structure and ground state.", "A measured crystal that otherwise matches it is reported with a distortion to a lower symmetry, which the calculated one lacks.", "A real form can lie above another if it is made at high pressure or temperature. DFT can also misrank two forms, as r²SCAN puts rutile above anatase, and hcp Co above bcc.", "r²SCAN+U can choose the wrong magnetic order, or give one to a crystal that really has none."], "caution": "The crystal's structure or ground state is in some doubt; see the notes after the results.", "structure": {"cell": {"a": 3.887, "c": 12.509}, "sites": [["La", "4e", 0, 0, 0.3637], ["Ni", "2a", 0, 0, 0], ["O", "4c", 0, 0.5, 0], ["O", "4e", 0, 0, 0.1776]], "relaxed_in": "r²SCAN+U (U = 2.4 eV on Ni)", "starting_structure": "a calculated one from the Materials Project"}, "values": {"band_gap_eV": 2.62, "gap_type": "indirect", "least_direct_gap_eV": 3.13, "sizes_of_the_largest_moments_within_atomic_spheres_μB": {"Ni": 1.62}}, "measured": ["The measured optical gap is 4 eV, for charge-transfer excitations, at an unstated temperature, for the crystal whose published structure has space group Cmce (quoted by Homes et al., arXiv:cond-mat/0207003, 2002).", "A measured optical gap includes the effect of vibrations, which usually narrow it, by as much as 1 eV in the widest gaps. The exciton's binding lowers it too, and only some calculations include that. It can lie above a calculated one where the gap is indirect or forbidden, or where it is read from a Tauc plot, which depends on the kind of transition that is assumed.", "Measured: band gap 4.0 eV (K2NiF4 type).", "Measured on La2NiO4 (phase not stated): ordered moment 1.68 μB (for Ni, neutron diffraction).", "Measured on La2NiO4 (P42/ncm): ordered moment 1.7 μB (for Ni, roughly)."], "ground_state": {"method": "r²SCAN+U", "program": "dft", "energy_above_hull_meV_per_atom": 16, "band_gap_eV": 1.73, "magnetic_order": "antiferromagnetic"}, "notes_on_the_results": {"notes": ["The remaining notes are on the crystal's structure and ground state.", "Another structure of this formula, a measured one (COD 1006044) in space group Cmce, lies 6 meV per atom below the crystal."]}, "run_times": {"this_property": ["HSE06 single point with band energies (14 atoms, 36 k-points, bands at 2 k-points, spin-polarised): 1.9 min on 16 vCPUs (AMD EPYC)."]}}